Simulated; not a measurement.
{"formula": "Tl2SnTeSe", "space_group": "P2_1/m", "property": "plasma frequency and Fermi velocity", "method": {"name": "r²SCAN+rVV10", "program": "The DFT code and BoltzTraP2 26.3.1", "known_error": "In our tests on 28 metals, its plasma frequencies missed the measured ones by 13% in the median and were mostly too high, most of all in the magnets Fe and FeSn, at 1.7 and 2.6 times the measured."}, "notes": ["BoltzTraP2 interpolated the bands from 480 irreducible k-points. The sums over the Fermi surface are at 300 K, without spin–orbit coupling. The plasma frequency is Drude's, unscreened. All electrons are taken to have one mean free path λ, which isn't calculated. Correlations that make electrons heavier are left out."], "caution": "Some of these results are doubtful; see the notes after them.", "values": {"plasma_frequency_eV": 0.77, "rms_fermi_velocity_1e5_m_per_s": 4.08, "resistivity_times_mean_free_path_1e-16_ohm_m2": 363, "lowest_plasma_frequency_eV": 0.68, "highest_plasma_frequency_eV": 0.83, "resistivity_times_mean_free_path_along_best_axis_1e-16_ohm_m2": 310, "resistivity_times_mean_free_path_along_worst_axis_1e-16_ohm_m2": 461}, "structure": {"cell": {"a": 7.653, "b": 4.32, "c": 10.209, "beta": 104.38}, "sites": [["Tl", "2e", 0.1424, 0.25, 0.0996], ["Tl", "2e", 0.2728, 0.25, 0.4876], ["Sn", "2e", 0.3975, 0.25, 0.8765], ["Te", "2e", 0.8319, 0.25, 0.2729], ["Se", "2e", 0.6411, 0.25, 0.7288]], "relaxed_in": "r²SCAN+rVV10", "starting_structure": "a calculated one from the Alexandria database"}, "ground_state": {"method": "r²SCAN+rVV10", "program": "dft", "energy_above_hull_meV_per_atom": 20, "magnetic_order": "none"}, "notes_on_the_results": {"notes": ["The plasma frequency is 0.83 eV at 10° from the normal to the ab plane, 0.79 along b and 0.68 at 10° from a, with a root mean square of 0.77. On their own k-mesh, these sums have 0.044 states per eV and atom at the Fermi level.", "The resistivity times λ is 310 × 10⁻¹⁶ Ω m² at 8° from the normal to the ab plane, 348 along b and 461 at 8° from a, with a harmonic mean of 363.", "In this method it has few carriers, whose number rests on a slight overlap of the bands, so these figures are only rough.", "The remaining notes are on the crystal's structure and ground state.", "Spin–orbit coupling takes the ground state's density of states at the Fermi level from 0.04 to 0.07 per eV per atom."]}, "run_times": {"this_property": ["r²SCAN+rVV10 single point with band energies, 5 runs (10 atoms, 140 k-points): from 9 s (bands at 74 k-points) to 35 s (bands at 480 k-points) on 16 vCPUs, summing to 2.2 min.", "BoltzTraP2, band interpolation and Boltzmann transport, 3 runs (10 atoms, 3 bands): from 4 s (74 irreducible k-points) to 5 s (480 irreducible k-points) on 4 vCPUs (AMD EPYC), summing to 13 s.", "Together these used 36 vCPU-minutes."]}}